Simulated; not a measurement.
{"interface": "Mo(110) under a silica sheet that faces it with 4 hydroxyl groups", "series": ["Mo(110) under sheets of methylated silica", "Metals under a silica sheet that faces them with 4 hydroxyl groups"], "model": "One (111) layer of cristobalite, Si8O12 in a cell, with four methyl groups on its far side, stands for a low-k film. It takes the lattice of a slab of four metal layers, of which two are held. A real film is amorphous, porous and thicker, and a deposited metal can react with it.", "method": "Plane-wave PAW calculations in the DFT code, at 0 K and with no zero-point energy, in a cell 30 Å high with a dipole correction, and a smooth cutoff centred on 570 eV. The structures were relaxed in r²SCAN+rVV10, with 3×3 k-points and 0.25 eV of Gaussian smearing. The values are single points on those, at that lattice. The functionals have 4×4 or 5×5 k-points and 0.2 eV of Gaussian smearing, extrapolated to none, and a search for lower electronic states. The RPA is on PBEsol's orbitals, without spin, on 3×3 k-points with 0.1 eV of Fermi–Dirac smearing and a screening cutoff of 200 eV.", "search": "The learned potential PET-MAD and D3 relaxed 96 random starts of the sheet on the metal, and 48 of the free one. r²SCAN+rVV10 then relaxed 5 and 4 of the low forms in which the sheet stayed whole, and the lowest of each counts. No reaction of the groups was searched for.", "known_errors": "With 2×2 k-points, or a screening cutoff of 150 eV, the RPA's values moved by up to 0.014 J/m² (4%) in three cases on Ru, and by up to 0.026 (14%) in two on Cu. Finer runs than ours didn't finish. With a methylated sheet raised by 4.5 Å, on Ru and on Cu, it gave within 0.003 J/m² of zero. In five cases another random search moved r²SCAN+rVV10's value by under 1% in four, and by 0.04 J/m² (14%) in one. One sheet lacks the dispersion of a thicker film's deeper layers, so its works are probably low.", "lab_check": "This sort has had no lab check, as a brief search found no measured work of adhesion on a low-k film. The nearest value that we have, compared after ours were known, is 0.8 J/m² for solid Cu on SiO2 at 500 °C (Furuya 1995, doi:10.1063/1.360604, from its abstract). For Cu under the hydroxylated sheet the RPA is 82% below that, and r²SCAN+rVV10 63%, though that silica's surface groups are unknown to us.", "doubts": ["Some of these results are doubtful; see the notes after them."], "result": {"quantity": "the work of adhesion, in J/m²", "about": "It's against the bare metal and the free sheet, each relaxed on that lattice. In each method the sheet was also raised rigidly by 0.2 and 0.5 Å, and the work is the largest on a parabola through those three points, within that range, so a rise of 0 means there or closer.", "values": {"r²SCAN+rVV10": 0.417, "r²SCAN": 0.194, "rev-vdW-DF2": 0.329, "RPBE+D4": 0.421, "RPA": 0.253}, "rise_of_the_sheet_A": {"r²SCAN+rVV10": 0.0, "r²SCAN": 0.01, "rev-vdW-DF2": 0.0, "RPBE+D4": 0.0, "RPA": 0.0}}, "r²SCAN+rVV10": {"area_A2": 83.8, "shortest_distance_to_the_metal_A": {"H": 2.63, "O": 2.25, "Si": 3.65}, "work_function_eV": {"bare": 4.76, "covered, which includes the sheet's own dipole": 2.75}, "free_sheets_vacuum_level_on_its_far_side_less_its_near_sides_eV": -1.07, "bader_charge_of_the_sheet_e": -0.33}, "structure": {"about": "Relaxed in r²SCAN+rVV10, in Å.", "cell": [[5.445, 7.7, 0.0], [-7.26, 5.133, 0.0], [0.0, 0.0, 30.0]], "atoms": ["Mo -3.630 2.567 7.500", "Mo -4.537 1.283 9.723", "Mo -5.426 -0.005 11.961", "Mo -6.365 -1.288 14.052", "Mo -4.537 5.133 7.500", "Mo -5.445 3.850 9.723", "Mo -6.357 2.560 11.946", "Mo -7.261 1.277 14.108", "Mo 0.000 -0.000 7.500", "Mo -0.907 -1.283 9.723", "Mo -1.825 -2.552 11.963", "Mo -2.720 -3.863 14.049", "Mo -0.907 2.567 7.500", "Mo -1.815 1.283 9.723", "Mo -2.716 0.007 11.945", "Mo -3.641 -1.293 14.217", "Mo -1.815 5.133 7.500", "Mo -2.722 3.850 9.723", "Mo -3.648 2.574 11.967", "Mo -4.540 1.285 14.044", "Mo -2.722 7.700 7.500", "Mo -3.630 6.417 9.723", "Mo -4.541 5.132 11.959", "Mo -5.442 3.866 14.240", "Mo 1.815 2.567 7.500", "Mo 0.907 1.283 9.723", "Mo 0.013 -0.016 11.966", "Mo -0.903 -1.285 14.049", "Mo 0.907 5.133 7.500", "Mo 0.000 3.850 9.723", "Mo -0.908 2.563 11.949", "Mo -1.809 1.286 14.112", "Mo 0.000 7.700 7.500", "Mo -0.907 6.417 9.723", "Mo -1.816 5.134 11.955", "Mo -2.706 3.852 14.050", "Mo -0.907 10.267 7.500", "Mo -1.815 8.983 9.723", "Mo -2.720 7.702 11.946", "Mo -3.622 6.440 14.103", "Mo 3.630 5.133 7.500", "Mo 2.722 3.850 9.723", "Mo 1.814 2.566 11.956", "Mo 0.910 1.298 14.063", "Mo 2.722 7.700 7.500", "Mo 1.815 6.417 9.723", "Mo 0.908 5.135 11.952", "Mo -0.017 3.833 14.099", "Si 2.413 6.633 17.804", "Si 4.708 4.537 18.516", "O 3.673 5.662 17.997", "O 1.408 6.514 19.071", "O 2.889 8.155 17.655", "O 1.588 6.208 16.450", "H 1.216 5.296 16.558", "C 4.762 4.562 20.362", "H 5.424 3.784 20.751", "H 5.121 5.526 20.727", "H 3.764 4.389 20.774", "Si 7.366 5.898 17.949", "Si 10.135 4.385 18.538", "O 8.757 5.180 18.282", "O 6.174 4.831 17.878", "O 7.039 6.974 19.116", "O 7.471 6.685 16.509", "H 8.181 7.370 16.555", "C 10.310 4.014 20.340", "H 9.430 3.494 20.720", "H 11.179 3.376 20.517", "H 10.445 4.934 20.914", "Si 0.181 3.096 18.432", "Si 1.904 0.731 19.762", "O 0.940 1.810 19.033", "O -1.328 2.719 18.019", "O 0.132 4.264 19.555", "O 0.992 3.712 17.161", "H 1.211 3.135 16.379", "C 1.568 0.688 21.569", "H 1.728 1.672 22.015", "H 0.538 0.392 21.776", "H 2.230 -0.022 22.069", "Si 4.508 1.525 18.353", "Si 7.303 0.750 19.686", "O 6.029 1.325 18.859", "O 3.472 1.105 19.530", "O 4.256 3.074 17.980", "O 4.167 0.545 17.099", "H 4.788 0.485 16.321", "C 7.173 1.200 21.464", "H 6.235 0.834 21.887", "H 7.996 0.768 22.035", "H 7.202 2.283 21.601"]}, "notes_on_the_results": {"doubts": ["In RPBE+D4 the DFT code warned of dispersion_reference_change.", "In RPA the DFT code warned of large_rpa_mesh_correction."]}, "run_times": ["r²SCAN+rVV10 relaxation of a bulk crystal, in the DFT code (2 atoms): 9 s on 8 vCPUs (AMD EPYC).", "r²SCAN+rVV10 relaxation, in the DFT code, 5 runs (44 to 48 atoms): 10 to 16 s each on one H200.", "relaxations with the learned potential PET-MAD and D3, and not DFT, 2 runs (44 to 92 atoms): 205 to 607 s each on 16 vCPUs (AMD EPYC).", "r²SCAN+rVV10 relaxation, in the DFT code, 5 runs (92 atoms): 170 to 430 s each on 16 vCPUs (AMD EPYC).", "r²SCAN+rVV10 single point, in the DFT code, 6 runs (44 to 92 atoms): 13 to 44 s each on one H200.", "r²SCAN single point, in the DFT code, 5 runs (44 to 92 atoms): 11 to 45 s each on one H200.", "rev-vdW-DF2 single point, in the DFT code, 5 runs (44 to 92 atoms): 12 to 27 s each on one H200.", "RPBE+D4 single point, in the DFT code, 5 runs (44 to 92 atoms): 9 to 26 s each on one H200.", "RPA@PBEsol single point, in the DFT code, 5 runs (44 to 92 atoms): 69 to 470 s each on one H200."]}